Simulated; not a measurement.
{"formula": "Ni2RhCu3", "space_group": "P2_1/m", "property": "plasma frequency and Fermi velocity", "method": {"name": "r²SCAN", "program": "The DFT code and BoltzTraP2 26.3.1", "known_error": "In our tests on 28 metals, its plasma frequencies missed the measured ones by 13% in the median and were mostly too high, most of all in the magnets Fe and FeSn, at 1.7 and 2.6 times the measured."}, "notes": ["BoltzTraP2 interpolated the bands from 8214 irreducible k-points. The sums over the Fermi surface are at 300 K, without spin–orbit coupling. The plasma frequency is Drude's, unscreened. All electrons are taken to have one mean free path λ, which isn't calculated. Correlations that make electrons heavier are left out.", "These are the figures of the magnetic order that is given, and can change much with that order.", "The remaining notes are on the crystal's structure and ground state.", "r²SCAN can give a metal moments that are too large, or that the real one lacks, and can choose the wrong order."], "caution": "The crystal's structure or ground state is in some doubt; see the notes after the results.", "values": {"plasma_frequency_eV": 4.55, "rms_fermi_velocity_1e5_m_per_s": 3.39, "resistivity_times_mean_free_path_1e-16_ohm_m2": 10.4, "lowest_plasma_frequency_eV": 3.93, "highest_plasma_frequency_eV": 5.49, "resistivity_times_mean_free_path_along_best_axis_1e-16_ohm_m2": 6.91, "resistivity_times_mean_free_path_along_worst_axis_1e-16_ohm_m2": 15.0, "spin_polarisation_of_current_percent": 53}, "structure": {"cell": {"a": 6.032, "b": 2.537, "c": 9.349, "beta": 100.8}, "sites": [["Ni", "2e", 0.033, 0.25, 0.1183], ["Ni", "2e", 0.6408, 0.25, 0.4423], ["Rh", "2e", 0.2729, 0.25, 0.7812], ["Cu", "2e", 0.0446, 0.25, 0.3943], ["Cu", "2e", 0.6584, 0.25, 0.9665], ["Cu", "2e", 0.6682, 0.25, 0.7097]], "relaxed_in": "r²SCAN", "starting_structure": "a calculated one from the Alexandria database"}, "ground_state": {"method": "r²SCAN", "program": "dft", "energy_above_hull_meV_per_atom": 94, "magnetic_order": "ferromagnetic"}, "notes_on_the_results": {"notes": ["The plasma frequency is 5.49 eV along b, 4.08 at 15° from [101] and 3.93 at 10° from [10−1], with a root mean square of 4.55.", "The resistivity times λ is 6.91 × 10⁻¹⁶ Ω m² along b, 13.1 at 16° from the normal to the ab plane and 15.0 at 16° from a, with a harmonic mean of 10.4.", "The mean plasma frequency is 3.98 eV for the majority spin and 2.21 eV for the minority spin, which add in squares. In these sums the two spins have 0.18 and 0.63 states per eV and atom, with root-mean-square velocities of 6.33 and 1.87 × 10⁵ m/s. With one relaxation time, the current's spin polarisation is 53%, in favour of the majority spin.", "The remaining notes are on the crystal's structure and ground state.", "The ground state leaves out spin–orbit coupling, which is strong on Rh, and can change or remove the moments, and with them the order and any gap."]}, "run_times": {"this_property": ["r²SCAN single point with band energies, 47 runs (12 atoms, 624 k-points, spin-polarised): from 51 s (bands at 294 k-points) to 2.9 min (bands at 316 k-points) on 16 vCPUs, summing to 80 min.", "BoltzTraP2, band interpolation and Boltzmann transport, 4 runs (12 atoms): from 15 s (25 bands, 145 irreducible k-points) to 75 s (26 bands, 2,940 irreducible k-points) on 4 vCPUs, summing to 2.1 min.", "BoltzTraP2, band interpolation and Boltzmann transport (12 atoms, 26 bands, 8,214 irreducible k-points): 3.4 min on 32 vCPUs (Intel Xeon).", "Together these used 23 vCPU-hours."]}}